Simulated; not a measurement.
{"step": "CH3NCH2* → CH2NCH2* + H*", "face": "HfN(100)", "about": "Part of a network of reactions for the thermal atomic layer deposition of HfN on itself. The slab was cut from the crystal at rev-vdW-DF2's lattice (a = 4.529 Å), and is 6.9 Å thick, with its lowest 50% of atoms held and Hf and N outermost. In rev-vdW-DF2 it had the lowest surface energy of 6 endings with the film's own formula, of 6 low-index faces that aren't polar, each in its smallest cell. In rev-vdW-DF2's tests of this slab with Cl, CO and an adatom, a finer k-mesh than the energies' moved an energy of adsorption by up to 0.02 eV (1.1%), a wider cell (where the site was the same) by 0.01 eV (0.6%), and more held layers by 0.07 eV (3.0%), where the percentages are of those energies' mean size. Its low work function can bring the program's warning of density in the vacuum, but 7.5 Å more vacuum moved the energies of NH₃, NH₂ and Br by at most 0.001 eV (0.1% of their binding). Vibrations are taken on a rigid slab, so by the reduced mass the stretch of a bond to one of its N, other than H's, can be a quarter or more too low.", "method": "Plane-wave PAW DFT in our DFT code. rev-vdW-DF2 made the structures and vibrations, from starts that learned potentials proposed, and r²SCAN+rVV10, optB88-vdW and RPBE are single points on those structures. optB88-vdW is close kin to rev-vdW-DF2, so their agreement shows little, and RPBE has no dispersion, so it binds large fragments too weakly. A star marks what is adsorbed. Each fragment is alone in its cell on a clean face, where a film that grows is crowded and rough. Energies are electronic, with no zero-point energy unless they say so. The slab is Hf40N40, with its lowest 40 atoms held, in a cell of 1.03 nm² by 25 Å, with a dipole correction. Its k-mesh is 2×2 shifted for structures and 3×3 for energies, which are extrapolated from a Gaussian smearing of 0.2 eV. Each energy had a search for lower electronic states. rev-vdW-DF2's also tested for a magnet, and the other methods have spin only where it found one. Wavenumbers are with the slab held still, so by the reduced mass the stretch of a bond to one of its atoms is too low, by up to about half where that atom is much the lighter. Reactants and products are each at their lowest found, and apart, from runs that aren't among those timed here. Free molecules and solids were relaxed in rev-vdW-DF2 too, in cells and meshes of their own, and each method has one cutoff for them and the slab. Atoms count as bonded within 1.22 times the sum of their covalent radii plus 0.1 Å, and hollows of different stacking aren't told apart.", "search": "The learned potential PET-MAD began 18 scans and 40 guesses with the bonds half made, and refined the lowest, which it also tried at 24 other places. Another learned potential climbed from 32 copies of the lowest tops. DFT tried 1 of the lowest paths, and a lower one may exist. Moves between sites and conformers are taken to be faster than the step. One calculator jumped between all these structures, which is the likely cause of any warning on its trajectory's energy.", "known_errors": ["Against 15 barriers of small molecules on Ru, Rh, Ir and NiAl, derived from measurements (three are those of functionals that match molecular beams, one of them RPBE), the mean absolute error was 0.41 eV (46% of the mean size) in rev-vdW-DF2, 0.50 (55%) in r²SCAN+rVV10, 0.35 (39%) in optB88-vdW and 0.16 (18%) in RPBE. On average rev-vdW-DF2 put the 7 from the gas 0.56 eV (77%) too low, the 5 splittings on the surface 0.29 eV (31%) too low and the 3 recombinations 0.28 eV (22%) too high. In rev-vdW-DF2, 29 differences between them of over 0.2 eV (0.87 on average) were 58% off, and 86% had the right sign. So rev-vdW-DF2 missed our pass mark (0.2 eV and 25%, with differences under 50% off and 85% right in sign). RPBE met it. Trends between faces are barely tested. No measured case had a halogen, a precursor or a large ligand, or was on Mo or a silicide.", "A random 162 steps were searched again on PET-MAD alone, about three times as hard and from another seed. In rev-vdW-DF2 its top was over 0.1 eV lower (about 14% of a typical barrier) in 24, and that much higher in 11. Only 10 of the lower ones were converged saddles that lead to the products, and those were at most 0.5 eV lower.", "As a test of the program alone, VASP made r²SCAN+rVV10 single points on the same structures for 1099 steps of smaller fragments without spin. Its barriers differed from our DFT code's by a mean 0.004 eV (0.6% of their mean size), and by at most 0.03."], "outcome": "The top is a saddle that was converged on DFT's forces, with a negative curvature along its mode. DFT relaxations from its two sides gave the structures before and after it. Those could stop at 0.05 eV/Å, so either may be a shelf and no true minimum.", "top_above_the_reactants_eV": {"rev-vdW-DF2": 0.55, "r²SCAN+rVV10": 0.57, "optB88-vdW": 0.54, "RPBE": 0.75, "range": "0.21 eV, 35% of their mean size (0.03 eV without RPBE)"}, "top_above_the_free_molecule_eV": {"rev-vdW-DF2": -1.42, "r²SCAN+rVV10": -1.86, "optB88-vdW": -1.61, "RPBE": -0.59, "range": "1.27 eV, 93% of their mean size (0.44 eV without RPBE)", "signs": "agree"}, "reaction_energy_eV": {"rev-vdW-DF2": 0.33, "r²SCAN+rVV10": 0.32, "optB88-vdW": 0.27, "RPBE": 0.44, "range": "0.17 eV, 50% of their mean size (0.06 eV without RPBE)", "signs": "agree"}, "rates": {"about": "By transition-state theory, at kT/h over the highest in free energy of the top and the two sides, with no tunnelling, diffusion or count of equivalent paths. Where two fragments meet, a constant is per site, and is to be multiplied by both coverages. The adsorbate's atoms vibrate harmonically on a rigid slab, with imaginary modes and those under 50 cm⁻¹ raised to that, which understates the entropy of what is loosely bound.", "°C": [200, 300, 400], "forward": {"rev-vdW-DF2_zero_point_change_to_the_top_eV": -0.12, "rev-vdW-DF2_prefactor_over_the_top_at_300_°C_per_s": "1.4e+12", "log10_rate_constant_per_s": {"rev-vdW-DF2": [7.5, 8.4, 9.0], "r²SCAN+rVV10": [7.3, 8.2, 8.8], "optB88-vdW": [7.7, 8.5, 9.1], "RPBE": [5.4, 6.6, 7.5], "range": [2.3, 1.9, 1.6], "range_without_RPBE": [0.4, 0.3, 0.3]}}, "backward": {"rev-vdW-DF2_zero_point_change_to_the_top_eV": 0.0, "rev-vdW-DF2_prefactor_over_the_top_at_300_°C_per_s": "2.2e+12", "log10_rate_constant_per_s": {"rev-vdW-DF2": [9.9, 10.4, 10.6], "r²SCAN+rVV10": [9.7, 10.1, 10.5], "optB88-vdW": [9.6, 10.0, 10.4], "RPBE": [9.1, 9.6, 10.0], "range": [0.8, 0.8, 0.6], "range_without_RPBE": [0.3, 0.4, 0.2]}}, "from_the_gas": {"about": "Of an ideal gas that is trapped at every collision, and then either leaves or takes this step, on 15 sites a nm².", "collisions_per_site_and_s_at_10_Pa": [12000.0, 11000.0, 10000.0], "log10_chance_per_collision": {"rev-vdW-DF2": [0.0, 0.0, 0.0], "r²SCAN+rVV10": [0.0, 0.0, 0.0], "optB88-vdW": [0.0, 0.0, 0.0], "RPBE": [0.0, 0.0, -0.2], "range": [0.0, 0.0, 0.2], "range_without_RPBE": [0.0, 0.0, 0.0]}}}, "in_rev-vdW-DF2": {"apart": {"CH3NCH2*": "C to 1 Hf; N to 1 Hf", "CH2NCH2*": "C to 1 Hf; N to 1 Hf", "H*": "H to 1 Hf"}, "along_the_path": {"before": {"eV_against_the_top_on_the_structures_mesh": -0.51, "parting_C5–H7_Å": 1.11, "bonded": "C to 1 Hf; N to 1 Hf"}, "top": {"eV_against_the_top_on_the_structures_mesh": 0.0, "parting_C5–H7_Å": 1.69, "bonded": "C to 1 Hf; N to 1 Hf; H to 1 Hf"}, "after": {"eV_against_the_top_on_the_structures_mesh": -0.2, "parting_C5–H7_Å": 2.67, "bonded": "C to 1 Hf; N to 1 Hf; H to 1 Hf"}}, "at_the_top": {"bonds_to_the_slab_Å": {"C1–Hf(s)": [2.37], "N4–Hf(s)": [2.24], "H7–Hf(s)": [2.03]}, "own_bonds_Å": {"C1–H2": 1.11, "C1–H3": 1.11, "C1–N4": 1.48, "N4–C5": 1.32, "C5–H6": 1.1, "C5–H8": 1.09}, "bader_charge_e": -1.18, "bader_charges_e": {"C1": -0.1, "H2": -0.04, "H3": -0.03, "N4": -1.21, "C5": 0.55, "H6": 0.03, "H7": -0.41, "H8": 0.03}, "work_function_eV": {"clean": 2.87, "with_it": 3.16}, "d_band_centre_of_the_bonded_atoms_when_clean_eV": 1.44, "largest_move_of_a_slab_atom_Å": 0.21, "wavenumbers_cm-1": "601i 139 161 186 291 366 412 487 539 581 862 873 1010 1062 1131 1212 1266 1380 1399 1499 2848 2898 2967 3069", "structure_Å": "C1 0.00 0.00 2.24; H2 0.55 0.61 2.98; H3 -1.01 -0.18 2.66; N4 0.67 -1.31 2.09; C5 1.79 -1.53 2.75; H6 2.04 -0.92 3.63; H7 3.17 -0.97 1.96; H8 2.20 -2.54 2.74; Hf(s) -0.36 0.89 0.07; Hf(s) 0.60 -2.14 0.02; Hf(s) 3.68 -1.11 -0.01"}}, "notes": ["No barrier was sought between the gas and its adsorbed state."], "run_times": ["a search for a fragment's poses with the learned potential PET-MAD (88 atoms): 685 s on 16 vCPUs (Intel Xeon).", "a search for a step's saddles with the learned potential PET-MAD (88 atoms): 1,117 s on 16 vCPUs (AMD EPYC).", "rev-vdW-DF2 search for a saddle and its ends in our DFT code, with the learned potential PET-MAD choosing the steps (88 atoms): 723 s on 16 vCPUs (AMD EPYC).", "rev-vdW-DF2 relaxation of a slab in our DFT code (80 atoms): 41 s on 16 vCPUs (AMD EPYC).", "rev-vdW-DF2 single point on a slab in our DFT code, with a search for lower electronic states, 3 runs (80 to 88 atoms): 50 to 750 s each on 16 vCPUs (AMD EPYC, Intel Xeon).", "r²SCAN+rVV10 single point on a slab in our DFT code, with a search for lower electronic states, 2 runs (80 to 88 atoms): 185 to 411 s each on 16 vCPUs (AMD EPYC, Intel Xeon).", "optB88-vdW single point on a slab in our DFT code, with a search for lower electronic states, 2 runs (80 to 88 atoms): 68 to 177 s each on 16 vCPUs (AMD EPYC).", "RPBE single point on a slab in our DFT code, with a search for lower electronic states, 2 runs (80 to 88 atoms): 60 to 83 s each on 16 vCPUs (AMD EPYC).", "searches for saddles and their ends with a learned potential, and not DFT (88 atoms): 27 s on one shared H100.", "rev-vdW-DF2 force constants of an adsorbate by finite differences in our DFT code, 2 runs (88 atoms): 580 to 643 s each on 16 vCPUs (AMD EPYC, Intel Xeon)."]}